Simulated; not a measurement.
{"formula": "RbPaAs2", "space_group": "R-3m", "property": "effective masses", "method": {"name": "r²SCAN+rVV10 without spin–orbit coupling or phonons, as the bare bands' conductivity masses, averaged over each edge's carriers at 300 K", "program": "The DFT code and BoltzTraP2 26.3.1"}, "notes": ["A carrier's mass is the harmonic mean over directions.", "The distance to the next band is the least at one k-point, among the states within 0.1 eV of the edge.", "In reality an actinide's 5f bands are much changed by spin–orbit coupling and by correlation, which are left out, so the figures for any edge that is made of them are only a rough guide.", "Coordinates of k are in the reciprocal axes of the conventional cell.", "The remaining notes are on the crystal's structure and ground state.", "Few compounds of Pa have been made, so a missing competing phase is likelier than usual.", "The gap in r²SCAN+rVV10 is typically 20 to 30% too narrow, by our tests."], "caution": "Some of these results are doubtful; see the notes after them.", "structure": {"cell": {"a": 4.267, "c": 23.606}, "sites": [["Rb", "3a", 0, 0, 0], ["Pa", "3b", 0, 0, 0.5], ["As", "6c", 0, 0, 0.2272]], "relaxed_in": "r²SCAN+rVV10", "starting_structure": "a calculated one from the Alexandria database"}, "values": {"electron_mass_mₑ": 7.5, "electron_masses_by_direction_mₑ": {"in the ab plane": 11, "along c": 4.5}, "electron_density_of_states_mass_mₑ": 13, "effective_density_of_conduction_states_at_300_K_per_cm3": 1.2e+21, "conduction_bottom_at": "near k = (0, 0.13, 1.47)", "distance_to_the_next_conduction_band_eV": 0.11, "hole_mass_mₑ": 1.7, "hole_masses_by_direction_mₑ": {"in the ab plane": 1.2, "along c": 12}, "hole_density_of_states_mass_mₑ": 10, "effective_density_of_valence_states_at_300_K_per_cm3": 7.9e+20, "valence_top_at": "near k = (0.19, 0.18, 1.4)", "distance_to_the_next_valence_band_eV": 0.16}, "ground_state": {"method": "r²SCAN+rVV10", "program": "dft", "energy_above_hull_meV_per_atom": 0, "magnetic_order": "none"}, "notes_on_the_results": {"notes": ["HSE06 puts the conduction bottom near k = (0.29, 0, 1.25), so the electrons' masses may differ from these."], "on_the_method": {"known_error": "We have no test on bands as narrow as its electrons', whose masses depend strongly on the functional, and whose real carriers often hop as small polarons."}}, "run_times": {"this_property": ["r²SCAN+rVV10 single point with band energies, 6 runs (4 atoms, 81 k-points): from 7 s (bands at 2 k-points) to 28 s (bands at 320 k-points) on 4 vCPUs (Intel Xeon), summing to 1.9 min.", "BoltzTraP2, band interpolation and Boltzmann transport (4 atoms, 8 bands, 564 irreducible k-points): 14 s on 4 vCPUs (AMD EPYC).", "Together these used 8.7 vCPU-minutes."]}}